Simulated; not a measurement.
{"material": "amorphous SiO₂/largely crystalline HfO₂ with an oxide layer of 75% Ge and 25% Ce", "family": "dipole layers between amorphous silica and largely crystalline hafnia", "design": {"dopant": "Ge", "codopant": "Ce", "share": 25}, "added_cations_1e14_per_cm2": {"Ce": 1.81, "Ge": 5.44}, "method": "Learned potentials made this structure. NEP89 quenched the two films, and PET-MAD relaxed them, and then, with every mass set to 25 u, melted the middle of the stack at 5000 K, held it at 3200 K for 4.5 ps, cooled it to 1400 K in 9 ps and then to 100 K, and relaxed it. r²SCAN at 500 eV (PAW, Γ point, dipole correction) then relaxed it for up to 12 steps, towards 0.12 eV/Å. Atoms tagged 0 stayed where the potentials put them, and those tagged 2 moved as one body. The undoped stacks' and crystalline oxides' values were calculated beforehand in the DFT code, with the same PAW files. A threshold shift is the vacuum step of a blank, which is the same stack with a layer of HfO₂, less this stack's.", "check_against_measurements": "This method missed its check: for six elements, differences between mean shifts were 0.32 V off, where 0.25 was allowed and predicting no change gives 0.44. That supports a large change's direction, and not its size. The other quantities are unchecked. No measured shift was compared for Ce. No measured shift was compared for Ge.", "limits": "There is no silicon channel, gate metal or fixed charge, and the layer was put at the interface by hand. The potentials have no explicit long-range electrostatics. PET-MAD's energies favour large dipoles more than r²SCAN's do, so it probably exaggerates differences between layers. The slab's free faces can set its gap. The melt's height is fixed by an assumed volume for each oxide, which the added thickness mostly repeats.", "note": "This is one small glass. Its step scatters from glass to glass by 0.6 to 1.2 V, depending on the layer, so only the mean of many is a prediction. A state's shares are as the DFT code divides it among the atoms, and another division would give other shares.", "zero_of_the_shifts": "The blank only adds HfO₂ to HfO₂, which should shift nothing, yet its vacuum step lies 0.26 ± 0.05 V from that of the stack with no layer, for an unknown cause. So the zero of these shifts is unsure by about that much, and those from the blank were mostly more negative than the measured ones.", "threshold_shift_of_all_cells_V": {"mean": -0.281, "standard_error": 0.07, "cells": 121, "mean_from_the_stack_with_no_layer": -0.006}, "r2SCAN": {"vacuum_step_hafnia_less_silica_eV": -1.042, "slab_gap_eV": 0.977, "highest_filled_state_shares": {"Si": 0.0, "O": 0.96, "Hf": 0.03, "Ge": 0.0, "Ce": 0.0}, "lowest_empty_state_shares": {"Si": 0.0, "O": 0.04, "Hf": 0.0, "Ge": 0.0, "Ce": 0.96}, "threshold_shift_V": -0.486, "largest_force_left_eV_per_angstrom": 0.086, "dopants": {"Ce": {"effective_coordination_number": 4.34, "oxygen_bond_angstrom": 2.216, "share_of_its_oxygens_on_Si": 0.55, "share_of_its_oxygens_on_Hf": 0.45}, "Ge": {"effective_coordination_number": 4.36, "oxygen_bond_angstrom": 1.786, "share_of_its_oxygens_on_Si": 0.22, "share_of_its_oxygens_on_Hf": 0.61}}, "Si_O_Si_bridges": 40, "oxygens_on_one_Si": 16, "O_O_bonds": 0}, "structure_from_the_learned_potentials": {"cell_angstrom": [10.5, 10.5, 29.0], "elements": "Si O O O O O O O O O Si O Si O O Si Si Si O O O O Si O O O O O Si O O Si O O O Si Si O O O O O O O O Si O Si O O Si Si Si O Si Si Si Si O O Si O O Si O O O Si O O Si O O O Hf Hf Hf O O Hf Hf O O O O Hf O O O Hf O O Hf O O O Hf O O Hf Hf Hf O Hf O O O O Hf O Hf O O O Hf Hf O O O O Hf O Hf O Hf O O O O Hf O O O O O O O Hf O O O O Hf Hf O O O O Ge O Ge O O O O Ge Ge O O Ge O Ce O Ce O Ge O O", "tags": "101111111000101100001001001001001111110001001000101111111000110011000111211211111111222211121212121221211221222221112122212122121222112111211222111111111111111111111111", "positions_angstrom": [[6.666, 4.423, 11.752], [1.604, 3.578, 8.518], [9.159, 1.564, 9.403], [2.128, 0.83, 18.52], [6.169, 5.627, 12.717], [8.048, 9.608, 9.473], [6.476, 0.375, 12.679], [6.013, 4.706, 10.241], [5.491, 9.566, 10.601], [5.848, 6.997, 8.88], [1.526, 3.075, 6.984], [8.261, 9.441, 5.253], [6.528, 1.866, 13.407], [1.726, 1.472, 6.919], [0.358, 7.667, 15.085], [1.701, 6.815, 15.357], [8.939, 3.014, 5.9], [4.393, 4.19, 6.926], [9.164, 0.213, 7.376], [5.529, 4.785, 5.868], [2.846, 9.372, 9.978], [5.599, 0.946, 6.082], [9.341, 0.075, 5.759], [5.925, 6.889, 15.141], [7.541, 5.536, 7.438], [2.897, 3.779, 6.321], [2.899, 0.476, 12.379], [0.413, 10.182, 5.497], [8.28, 0.438, 8.697], [2.96, 7.786, 15.031], [4.138, 5.215, 8.159], [7.196, 8.347, 5.886], [1.449, 5.287, 10.86], [8.029, 8.749, 11.67], [1.204, 0.991, 10.344], [10.234, 1.672, 10.573], [1.454, 8.832, 9.263], [3.948, 1.146, 10.062], [1.435, 9.415, 7.737], [3.192, 10.084, 5.849], [8.231, 4.339, 5.196], [8.054, 2.084, 13.95], [5.116, 2.912, 7.622], [6.744, 0.899, 8.412], [8.47, 7.05, 9.614], [7.1, 5.345, 5.878], [7.702, 2.66, 6.923], [7.386, 6.855, 8.382], [1.766, 7.247, 9.347], [7.171, 6.848, 5.198], [1.488, 3.808, 10.147], [4.992, 5.724, 9.474], [2.059, 2.272, 19.258], [6.111, 2.971, 12.289], [4.281, 10.125, 9.663], [8.878, 8.507, 10.265], [6.522, 9.439, 11.894], [1.708, 10.411, 6.48], [7.702, 8.119, 7.415], [9.097, 1.572, 5.108], [2.673, 1.376, 11.042], [7.75, 8.481, 14.583], [4.488, 10.1, 8.078], [6.295, 1.896, 7.22], [2.3, 7.571, 12.076], [2.444, 10.494, 15.266], [5.653, 8.899, 5.903], [4.717, 10.113, 6.469], [10.487, 3.394, 6.41], [2.608, 3.013, 11.017], [2.374, 6.649, 10.746], [3.916, 6.234, 10.541], [4.616, 5.938, 23.892], [7.566, 9.219, 16.874], [9.282, 8.191, 16.154], [6.055, 9.442, 22.365], [5.045, 2.909, 16.505], [6.159, 2.534, 20.317], [5.174, 8.586, 17.334], [8.468, 0.897, 19.942], [6.696, 8.966, 18.716], [7.422, 7.226, 18.93], [5.792, 8.28, 12.789], [5.813, 5.498, 20.259], [2.174, 5.94, 23.841], [0.804, 2.441, 22.36], [9.867, 9.44, 23.892], [4.94, 0.691, 22.074], [8.699, 5.399, 19.829], [7.108, 4.212, 19.362], [8.433, 6.457, 16.365], [10.189, 7.691, 22.077], [1.364, 4.061, 16.275], [4.941, 7.689, 22.079], [9.682, 4.246, 15.183], [10.19, 4.191, 22.076], [3.724, 9.868, 16.703], [2.174, 2.441, 23.833], [8.629, 6.371, 13.406], [8.72, 4.189, 23.469], [6.058, 2.44, 22.37], [10.321, 4.195, 19.578], [9.867, 5.94, 23.892], [9.155, 7.442, 19.869], [2.352, 8.926, 17.922], [4.94, 4.189, 22.078], [2.216, 0.688, 21.878], [10.117, 7.667, 18.105], [0.805, 5.941, 22.366], [2.174, 9.444, 23.838], [3.468, 4.188, 23.466], [7.425, 2.443, 23.848], [7.468, 4.186, 21.885], [6.921, 0.688, 18.716], [4.074, 4.534, 19.956], [1.698, 7.185, 18.766], [7.468, 0.696, 21.885], [0.565, 6.061, 20.163], [7.467, 7.69, 21.884], [4.615, 9.439, 23.889], [3.468, 0.688, 23.464], [0.251, 2.879, 13.29], [6.054, 5.939, 22.368], [7.342, 3.981, 17.242], [3.469, 7.689, 23.467], [7.425, 9.444, 23.838], [5.364, 9.67, 20.129], [2.218, 4.192, 21.879], [0.802, 8.951, 19.987], [8.719, 7.69, 23.468], [9.868, 2.439, 23.889], [10.189, 0.69, 22.074], [10.151, 4.495, 17.616], [1.866, 3.679, 18.445], [4.616, 2.438, 23.892], [5.11, 3.861, 18.36], [10.062, 0.689, 18.923], [5.069, 1.047, 19.534], [7.425, 5.941, 23.841], [4.58, 1.107, 17.47], [8.384, 9.347, 19.97], [2.217, 7.69, 21.883], [0.805, 9.44, 22.364], [8.72, 0.69, 23.468], [10.184, 0.218, 14.375], [1.776, 6.241, 16.934], [3.206, 6.15, 19.433], [8.717, 2.916, 19.679], [8.736, 4.78, 16.527], [4.983, 9.659, 15.081], [6.268, 8.545, 15.718], [8.284, 4.298, 11.772], [0.827, 2.167, 16.164], [3.508, 2.415, 19.996], [0.026, 3.274, 10.612], [0.83, 10.038, 18.562], [0.824, 0.539, 15.645], [0.166, 9.894, 16.838], [5.669, 2.143, 14.772], [9.622, 1.574, 13.424], [10.471, 8.895, 10.062], [3.408, 9.047, 13.308], [3.33, 3.558, 16.081], [9.965, 4.877, 12.99], [0.824, 2.492, 20.294], [6.926, 6.968, 13.64], [9.494, 0.95, 11.806], [1.555, 5.356, 14.628]]}, "structure_after_r2SCAN": {"cell_angstrom": [10.5, 10.5, 29.0], "elements": "Si O O O O O O O O O Si O Si O O Si Si Si O O O O Si O O O O O Si O O Si O O O Si Si O O O O O O O O Si O Si O O Si Si Si O Si Si Si Si O O Si O O Si O O O Si O O Si O O O Hf Hf Hf O O Hf Hf O O O O Hf O O O Hf O O Hf O O O Hf O O Hf Hf Hf O Hf O O O O Hf O Hf O O O Hf Hf O O O O Hf O Hf O Hf O O O O Hf O O O O O O O Hf O O O O Hf Hf O O O O Ge O Ge O O O O Ge Ge O O Ge O Ce O Ce O Ge O O", "tags": "101111111000101100001001001001001111110001001000101111111000110011000111211211111111222211121212121221211221222221112122212122121222112111211222111111111111111111111111", "positions_angstrom": [[6.412, 4.144, 11.704], [1.604, 3.578, 8.518], [9.154, 1.611, 9.336], [1.404, 0.395, 18.358], [5.836, 5.267, 12.711], [8.069, 9.614, 9.481], [6.216, 0.108, 12.724], [5.887, 4.599, 10.189], [5.437, 9.504, 10.516], [5.848, 6.997, 8.88], [1.526, 3.075, 6.984], [8.261, 9.441, 5.253], [6.202, 1.63, 13.359], [1.726, 1.472, 6.919], [-0.155, 7.267, 14.947], [1.226, 6.52, 15.321], [8.939, 3.014, 5.9], [4.393, 4.19, 6.926], [9.164, 0.213, 7.376], [5.529, 4.785, 5.868], [2.787, 9.334, 9.986], [5.599, 0.946, 6.082], [9.341, 0.075, 5.759], [5.41, 6.673, 14.913], [7.541, 5.536, 7.438], [2.897, 3.779, 6.321], [2.81, 0.426, 12.376], [0.413, 10.182, 5.497], [8.28, 0.438, 8.697], [2.428, 7.624, 15.144], [4.138, 5.215, 8.159], [7.196, 8.347, 5.886], [1.429, 5.259, 10.784], [7.934, 8.679, 11.652], [1.09, 0.975, 10.413], [10.124, 1.693, 10.591], [1.405, 8.803, 9.244], [3.845, 1.104, 10.067], [1.435, 9.415, 7.737], [3.192, 10.084, 5.849], [8.231, 4.339, 5.196], [7.704, 1.894, 13.937], [5.116, 2.912, 7.622], [6.744, 0.899, 8.412], [8.466, 7.032, 9.611], [7.1, 5.345, 5.878], [7.702, 2.66, 6.923], [7.386, 6.855, 8.382], [1.723, 7.22, 9.265], [7.171, 6.848, 5.198], [1.44, 3.773, 10.144], [4.97, 5.727, 9.461], [1.365, 1.827, 19.092], [5.827, 2.676, 12.162], [4.216, 10.097, 9.646], [8.844, 8.488, 10.283], [6.384, 9.252, 11.84], [1.708, 10.411, 6.48], [7.702, 8.119, 7.415], [9.097, 1.572, 5.108], [2.582, 1.348, 11.054], [7.305, 8.25, 14.484], [4.488, 10.1, 8.078], [6.295, 1.896, 7.22], [2.141, 7.51, 12.001], [1.998, 10.292, 15.148], [5.653, 8.899, 5.903], [4.717, 10.113, 6.469], [10.487, 3.394, 6.41], [2.532, 2.978, 11.048], [2.321, 6.608, 10.658], [3.886, 6.288, 10.504], [3.861, 5.467, 23.71], [7.041, 8.87, 16.812], [8.781, 7.872, 16.008], [5.3, 8.97, 22.183], [4.294, 2.33, 16.337], [5.381, 2.117, 20.132], [4.63, 8.158, 17.126], [7.82, 0.432, 19.813], [6.061, 8.518, 18.596], [6.785, 6.766, 18.733], [5.57, 8.013, 12.541], [5.111, 5.015, 20.062], [1.42, 5.469, 23.659], [0.05, 1.969, 22.178], [9.112, 8.969, 23.71], [4.185, 0.22, 21.892], [8.013, 4.941, 19.716], [6.438, 3.755, 19.188], [7.853, 6.165, 16.179], [9.434, 7.219, 21.895], [0.728, 3.709, 16.1], [4.186, 7.218, 21.897], [9.227, 4.079, 15.088], [9.436, 3.72, 21.894], [3.038, 9.218, 16.546], [1.42, 1.97, 23.651], [8.235, 6.211, 13.23], [7.966, 3.718, 23.287], [5.303, 1.969, 22.188], [9.625, 3.745, 19.448], [9.112, 5.468, 23.71], [8.481, 6.989, 19.709], [1.774, 8.472, 17.917], [4.185, 3.718, 21.896], [1.461, 0.217, 21.696], [9.511, 7.342, 17.977], [0.051, 5.47, 22.184], [1.42, 8.973, 23.657], [2.713, 3.717, 23.284], [6.67, 1.972, 23.666], [6.713, 3.714, 21.703], [6.241, 0.232, 18.632], [3.411, 4.002, 19.736], [1.078, 6.749, 18.752], [6.713, 0.224, 21.703], [-0.142, 5.624, 20.014], [6.712, 7.219, 21.702], [3.86, 8.968, 23.707], [2.714, 0.217, 23.282], [-0.022, 2.721, 13.392], [5.3, 5.468, 22.186], [6.826, 3.678, 17.135], [2.714, 7.217, 23.285], [6.67, 8.972, 23.657], [4.656, 9.169, 19.956], [1.463, 3.72, 21.698], [0.133, 8.536, 19.898], [7.965, 7.218, 23.286], [9.114, 1.968, 23.707], [9.434, 0.218, 21.892], [9.568, 4.185, 17.521], [1.257, 3.263, 18.319], [3.861, 1.966, 23.71], [4.449, 3.358, 18.098], [9.31, 0.134, 18.682], [4.363, 0.554, 19.364], [6.67, 5.47, 23.659], [3.881, 0.558, 17.331], [7.691, 8.874, 19.889], [1.463, 7.218, 21.701], [0.05, 8.969, 22.182], [7.966, 0.218, 23.286], [9.81, -0.03, 14.175], [1.198, 5.878, 16.863], [2.55, 5.663, 19.354], [8.028, 2.449, 19.51], [8.177, 4.505, 16.422], [4.518, 9.36, 14.914], [5.814, 8.259, 15.598], [8.028, 4.001, 11.761], [0.094, 1.817, 16.158], [2.803, 1.926, 19.848], [-0.032, 3.287, 10.655], [0.166, 9.57, 18.425], [0.347, 0.243, 15.544], [-0.283, 9.474, 16.625], [5.232, 1.836, 14.642], [9.292, 1.453, 13.397], [10.451, 8.845, 10.09], [3.174, 8.961, 13.218], [2.614, 3.002, 15.855], [9.664, 4.753, 12.943], [0.095, 2.002, 20.096], [6.527, 6.709, 13.506], [9.25, 0.968, 11.724], [1.189, 5.098, 14.514]]}, "run_times": ["melt and quench of 2 cells with the learned potential PET-MAD, 64 runs (168 atoms): 2,099 to 6,248 s each on 4 vCPUs (AMD EPYC, Intel Xeon).", "r²SCAN relaxation, 127 runs (168 atoms): 336 to 10,335 s each on 16 vCPUs (AMD EPYC, Intel Xeon).", "HSE06 single point, 4 runs (168 atoms): 605 to 1,280 s each on 16 vCPUs (AMD EPYC, Intel Xeon)."]}